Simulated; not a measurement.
{"formula": "Bi12FeO20", "space_group": "I222", "property": "electric field gradients and quadrupole couplings", "method": {"name": "r²SCAN+U (U = 2.5 eV on Fe)", "program": "dft", "known_error": "In our tests on 74 crystals, none a known magnet or with a U, 83 quadrupole couplings lay typically 10% from the measured ones, but small ones can be far off, and in four salts with nearly degenerate d orbitals Fe's Mössbauer splittings were mostly 1.6 to 3 times too large."}, "notes": ["The gradients are for atoms at rest. Vzz is the tensor's principal value of largest size. A coupling is the size of eQVzz/h, for the isotope's tabulated quadrupole moment Q (Stone, IAEA, INDC(NDS)-0833, 2021, and for Bi arXiv:2503.19488). A site's number counts its element's sites in the structure's order. The gradients are calculated with harder PAW data than usual, which can change the gradients at elements other than Bi by about a tenth.", "Spin–orbit coupling is left out, which can move the gradients at and beside Bi. In our tests it moved some heavy elements' by next to nothing, and Bi's in Bi₂Se₃ by over half.", "The gradients are those of the magnetic state, whose order, uneven filling of the orbitals or slight distortion can give a site a gradient or an asymmetry that the structure's symmetry forbids. Where it makes a site's atoms differ, the largest is given. An NQR line leaves out the hyperfine field of that order, which would split it.", "The remaining notes are on the crystal's structure and ground state.", "The ground state's band edges weren't searched for again with spin–orbit coupling, so its gap with that may be too wide. The ground state's two gaps alone don't show whether spin–orbit coupling has inverted the bands.", "In our tests on oxides, the gap in r²SCAN with a U missed measured ones by 0.5 eV on average, and was about as often too wide as too narrow.", "r²SCAN+U can choose the wrong magnetic order, or give one to a crystal that really has none.", "With a U, an order of the d orbitals can distort a crystal far more than it really does."], "caution": "Some of these results are doubtful; see the notes after them.", "structure": {"cell": {"a": 10.168, "b": 10.181, "c": 10.26}, "sites": [["Bi", "8k", 0.0177, 0.1761, 0.6811], ["Bi", "8k", 0.1752, 0.3183, 0.9825], ["Bi", "8k", 0.1805, 0.4829, 0.322], ["Fe", "2a", 0, 0, 0], ["O", "8k", 0.0112, 0.3688, 0.2558], ["O", "8k", 0.0864, 0.1103, 0.1078], ["O", "8k", 0.136, 0.2518, 0.5123], ["O", "8k", 0.1959, 0.1969, 0.8031], ["O", "8k", 0.2469, 0.4894, 0.8675]], "relaxed_in": "r²SCAN+U (U = 2.5 eV on Fe)", "starting_structure": "a guess, made by putting other elements into another crystal's structure, and relaxing or resizing it with learned potentials"}, "values": {"sites": {"Bi1": {"Vzz_1e21_V_per_m2": -58.6, "asymmetry": 0.15, "Vzz_axis": "at 22° to its shortest bond (to O)", "isotope": "209Bi", "quadrupole_coupling_size_MHz": 598, "highest_NQR_line_MHz": 99.5}, "Bi2": {"Vzz_1e21_V_per_m2": -65.6, "asymmetry": 0.2, "Vzz_axis": "at 20° to its shortest bond (to O)", "isotope": "209Bi", "quadrupole_coupling_size_MHz": 669, "highest_NQR_line_MHz": 111}, "Bi3": {"Vzz_1e21_V_per_m2": -61.9, "asymmetry": 0.28, "Vzz_axis": "at 25° to its shortest bond (to O)", "isotope": "209Bi", "quadrupole_coupling_size_MHz": 632, "highest_NQR_line_MHz": 105}, "Fe": {"Vzz_1e21_V_per_m2": 1.66, "asymmetry": 0.36}, "O1": {"Vzz_1e21_V_per_m2": 6.09, "asymmetry": 0.89, "isotope": "17O", "quadrupole_coupling_size_MHz": 3.77, "highest_NQR_line_MHz": 1.02}, "O2": {"Vzz_1e21_V_per_m2": 5.69, "asymmetry": 0.47, "isotope": "17O", "quadrupole_coupling_size_MHz": 3.52, "highest_NQR_line_MHz": 1.02}, "O3": {"Vzz_1e21_V_per_m2": 6.17, "asymmetry": 0.64, "isotope": "17O", "quadrupole_coupling_size_MHz": 3.82, "highest_NQR_line_MHz": 1.07}, "O4": {"Vzz_1e21_V_per_m2": -6.27, "asymmetry": 0.08, "isotope": "17O", "quadrupole_coupling_size_MHz": 3.88, "highest_NQR_line_MHz": 1.16}, "O5": {"Vzz_1e21_V_per_m2": 5.99, "asymmetry": 0.74, "isotope": "17O", "quadrupole_coupling_size_MHz": 3.71, "highest_NQR_line_MHz": 1.02}}}, "ground_state": {"method": "r²SCAN+U", "program": "dft", "energy_above_hull_meV_per_atom": 18, "magnetic_order": "ferromagnetic", "kind_of_order_is_decided_in_this_method": false}, "notes_on_the_results": {"notes": ["By Löwdin's projections, Bi1's p orbital along the axis of Vzz holds 0.68 electrons, and the two across it 0.53 each on average; Bi2's p orbital along the axis of Vzz holds 0.68 electrons, and the two across it 0.53 each on average; Bi3's p orbital along the axis of Vzz holds 0.69 electrons, and the two across it 0.53 each on average. These counts move charge from anions to cations, so they compare only between sites with like neighbours, and to about 0.03 electron. In our tests an imbalance of under 0.2 electron followed the gradient poorly.", "Where the asymmetry is near 1, Vzz's sign and axis say little.", "The remaining notes are on the crystal's structure and ground state.", "The crystal's relaxation began in space group I23 with 33 atoms in the primitive cell, and didn't keep that symmetry.", "The magnetic order is undecided, since the lowest states are too close to rank with confidence. The spins lie 8.8 Å or more apart and hardly couple, so they would be paramagnetic at all but the lowest temperatures.", "The gap depends on the order: in r²SCAN+U and on the same k-points, another state, with opposed spins and no net moment, has a gap that is 0.06 eV wider.", "The electrons with a U may settle in several states, and this is the lowest that a search found in this cell."]}, "run_times": {"this_property": ["r²SCAN+U single point with electric field gradients (33 atoms, 128 k-points, spin-polarised, 800 eV cutoff): 9.8 min on 16 vCPUs (AMD EPYC).", "r²SCAN+U single point (33 atoms, 128 k-points, spin-polarised): 2.4 min on 16 vCPUs (AMD EPYC).", "Together these used 3.3 vCPU-hours."]}}